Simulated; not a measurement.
{"formula": "LaIrSiN", "space_group": "P4/nmm", "property": "orbital make-up of the electronic states", "method": {"name": "r²SCAN, with Löwdin's projections of the states", "program": "our DFT code", "known_error": "In our tests on 61 crystals, our DFT code and VASP agreed within 0.05 eV on a centre and 1 point on a share nine times in ten, but another choice of orbitals often changes a share by 10 to 60% of itself, and typically moves a centre by 0.1 eV, or by 0.3 for an early metal's d and 0.7 for a metal's p."}, "notes": ["Our DFT code projects the states on free atoms' orbitals, made orthogonal by Löwdin's method, and our own script averages over energy, so counts and shares are approximate.", "A shell's centre is the mean energy of the middle 80% of its filled states, over all its element's atoms, and its marks are the means around their 10% and 90% points. Its count includes its share of the bonds, so a formally empty shell has one too.", "What a shell has below the lowest energy that is counted, as in the 2s bands of N, O and F, is left out, so its count can be short.", "Energies are from the Fermi level, and states are counted down to −12 eV. A shell may have gaps between its marks, so its centre is a mean and needn't be a level. Weight in a distant band can pull a mark far out, and the centre too.", "Densities of states are of both spins, and are converged to about 5%, except beside narrow peaks and in dips. Those at the Fermi level are averaged over about 0.1 eV, so beside a steep edge they take in its tail.", "The rest of the states lies in shells that aren't named, such as most elements' outer s, or in no orbital, as between the atoms. Most metals' empty p shells aren't projected on, so their neighbours' counts and shares take in part of that weight.", "The d shell of La is wide enough to take in part of the neighbours' states, so its weight in the filled states and at the Fermi level can be too high.", "The f shell of La is empty in the free atom, so its count is mixed in from other states, and its weight in the filled states and at the Fermi level depends much on the projection.", "These states are calculated without spin–orbit coupling, which would split Ir 5d."], "values": {"filled_shells": {"La 5d": {"electrons_per_atom": 1.7, "centre_eV": -3.38, "lower_mark_eV": -6.4, "upper_mark_eV": -0.5}, "La 4f": {"electrons_per_atom": 0.2, "centre_eV": -2.61, "lower_mark_eV": -5.5, "upper_mark_eV": -0.3}, "Ir 5d": {"electrons_per_atom": 8.1, "centre_eV": -3.59, "lower_mark_eV": -6.4, "upper_mark_eV": -1.6}, "Si 3p": {"electrons_per_atom": 2.3, "centre_eV": -4.76, "lower_mark_eV": -7.7, "upper_mark_eV": -1.5}, "N 2p": {"electrons_per_atom": 4.1, "centre_eV": -3.71, "lower_mark_eV": -5.5, "upper_mark_eV": -2.3}}, "states_at_the_fermi_level_per_eV_per_atom": 0.26, "mean_states_per_eV_per_atom_in_ranges_from_the_fermi_level": {"−1.5 to 0 eV": 0.27, "−0.3 to 0 eV": 0.32, "0 to 0.3 eV": 0.27, "0 to 1.5 eV": 0.28}, "shares_at_the_fermi_level_percent": {"La 5d": 34, "Ir 5d": 22, "Si 3p": 12, "N 2p": 11, "La 4f": 7, "the rest": 13}, "states_at_the_fermi_level_per_eV_per_atom_of_its_element": {"La 5d": 0.36, "La 4f": 0.071, "Ir 5d": 0.24, "Si 3p": 0.13, "N 2p": 0.12}}, "structure": {"origin_choice": 2, "cell": {"a": 4.019, "c": 8.21}, "sites": [["La", "2c", 0.25, 0.25, 0.3385], ["Ir", "2a", 0.75, 0.25, 0], ["Si", "2c", 0.25, 0.25, 0.8469], ["N", "2c", 0.25, 0.25, 0.634]], "relaxed_in": "r²SCAN", "starting_structure": "a calculated one from the Alexandria database"}, "ground_state": {"method": "r²SCAN", "program": "our DFT code", "energy_above_hull_meV_per_atom": 0, "magnetic_order": "none"}, "notes_on_the_results": {"notes": ["Within 1.5 eV of the Fermi level the density of states, per eV and atom and averaged over about 0.1 eV, is highest (0.45) at the upper end of that range. Within 1.5 eV of the Fermi level it is lowest (0.12) at −0.80 eV."]}, "run_times": {"this_property": ["Our DFT code, r²SCAN single point with density of states (8 atoms, 405 k-points, 2,048-point k-mesh for the density of states): 42 s on 4 vCPUs (AMD EPYC)."]}}